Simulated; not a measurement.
{"material": "amorphous Nb₃₉Si₃₇Ge₂₄ oxide", "nominal_atomic_percent": {"Ge": 7.51, "Nb": 12.21, "O": 68.7, "Si": 11.58}, "how_its_cells_were_made": "The learned potential PET-MAD-S 1.6 cooled 6 melts of about 98 atoms (starting temperature 3600 to 4100 K) at 80 to 91 K/ps, with its pressure corrected to DFT's, to 45% of their starting temperature, and then to 300 K in a few ps. VASP, in r²SCAN+rVV10 without spin, then relaxed each glass's atoms and volume at 0 K. Springs kept the hot anions from pairing. So fast a quench leaves more disorder than a real glass has, and the composition may really crystallise or unmix.", "cell": "Number 5 of 6. One cell's values scatter about the glass's.", "atoms_in_the_cell": {"Ge": 7, "Nb": 12, "O": 66, "Si": 11}, "structure": {"method": "A learned potential's quench, last relaxed in r²SCAN+rVV10 by our DFT code.", "cubic_cell_side_angstrom": 11.739, "positions_angstrom": {"Ge": [[8.91, 4.15, 0.89], [2.97, 3.43, 10.02], [3.46, 8.57, 11.58], [7.27, 6.74, 6.01], [9.43, 4.59, 5.36], [11.72, 3.18, 0.95], [9.9, 11.55, 6.8]], "Nb": [[0.17, 0.29, 2.26], [9.8, 8.05, 10.26], [2.62, 10.22, 8.82], [0.93, 0.79, 7.03], [5.69, 10.84, 1.56], [3.18, 0.0, 4.28], [1.26, 7.74, 6.49], [9.76, 1.34, 4.07], [4.62, 9.15, 6.18], [7.01, 0.46, 6.4], [7.04, 5.62, 9.16], [0.53, 4.4, 7.51]], "O": [[3.26, 7.94, 6.5], [0.02, 4.02, 11.15], [6.04, 1.37, 7.82], [6.54, 0.6, 0.82], [8.15, 5.17, 6.42], [10.89, 0.9, 5.77], [3.32, 4.48, 11.44], [10.38, 3.91, 1.78], [11.14, 7.58, 7.18], [8.6, 0.2, 5.23], [4.06, 7.06, 0.4], [8.57, 7.86, 6.37], [8.54, 6.62, 9.46], [11.24, 9.15, 10.77], [3.57, 8.82, 9.88], [3.89, 1.64, 4.92], [4.24, 10.12, 7.77], [10.93, 4.4, 6.18], [8.03, 5.19, 1.96], [2.06, 0.18, 2.82], [11.27, 0.06, 8.03], [0.3, 10.6, 1.03], [2.51, 2.2, 11.26], [6.45, 1.9, 5.21], [3.71, 9.98, 4.71], [4.94, 3.44, 6.68], [9.46, 8.93, 8.65], [1.52, 3.56, 1.65], [8.72, 7.63, 2.45], [6.45, 2.75, 2.4], [1.67, 10.63, 10.46], [2.3, 0.32, 8.24], [7.18, 6.34, 4.24], [8.45, 0.15, 7.71], [3.98, 2.87, 1.79], [1.77, 11.7, 5.53], [1.81, 8.6, 0.36], [4.94, 3.9, 4.06], [8.08, 2.69, 0.42], [5.97, 5.77, 10.74], [9.7, 5.7, 4.03], [6.54, 7.34, 0.97], [1.85, 4.13, 8.95], [8.63, 8.53, 11.67], [7.13, 9.68, 1.87], [0.98, 8.2, 4.88], [4.9, 11.51, 3.02], [1.42, 9.35, 7.79], [9.11, 3.0, 4.69], [9.21, 4.69, 10.98], [6.79, 3.8, 8.66], [10.55, 11.32, 3.22], [6.35, 6.44, 7.7], [8.53, 1.2, 2.57], [10.2, 9.9, 6.32], [11.52, 1.47, 0.76], [5.32, 5.1, 1.62], [1.07, 2.63, 6.95], [10.95, 6.56, 10.59], [1.46, 5.8, 6.78], [4.44, 9.9, 0.56], [6.02, 10.76, 6.0], [5.96, 7.98, 5.75], [11.43, 1.91, 3.34], [4.4, 2.89, 9.23], [10.86, 4.64, 8.8]], "Si": [[0.81, 9.76, 11.51], [7.79, 8.29, 1.31], [8.41, 6.22, 3.2], [5.07, 2.75, 5.21], [9.83, 8.52, 7.08], [5.45, 6.25, 0.49], [5.54, 2.88, 8.1], [2.83, 3.29, 0.74], [5.18, 3.72, 2.46], [10.71, 4.97, 10.37], [7.41, 1.78, 1.57]]}}, "density": {"method": "The volume that VASP's r²SCAN+rVV10 gave after the learned potential's quench.", "known_error": "It was 4% from the measured density (root mean square) in 45 oxide glasses and dense films.", "g_per_cm3": 3.07}, "thermal_conductivity": {"method": "Calculated by the harmonic theory of Allen and Feldman, in r²SCAN+rVV10 without spin, by our plane-wave PAW DFT code. That relaxed the cell's atoms again at its volume, to 0.003 eV/Å, and found its force constants by perturbation theory, at 500 eV and Γ. They were interpolated to 4×4×4 wavevectors, with the long-ranged forces of the Born charges. A mode's diffusivity sums its couplings to the others by the heat flux, and we gave that sum's delta function a Gaussian's standard deviation of 1.2 meV, which is four spacings of the lower half of the modes. The modes have Bose–Einstein statistics, and the structure is frozen at every temperature. Anharmonicity, the long free paths of sound waves, any electrons' heat and a film's interfaces are left out.", "known_error": "It usually reads low, and it failed its check on films. For about 55 bulk oxide glasses at room temperature, it gave a median 0.8 of the measured value, and 0.65 to 1.1 for eight in ten. About a quarter of those were measured as diffusivities, which we multiplied by our own heat capacities. For 19 oxide and nitride films the median was 0.8 too, but that range was 0.5 to 1.6, and it predicted the changes between one laboratory's films no better than assuming none. In–Zn and In–Ga–Zn oxides read 0.45 to 0.75, and no oxide of Hf or Zr could be checked. Other temperatures are nearly unchecked, and the cold values can be much lower still, as Si₃N₄'s was at 100 K.", "cautions": ["Some of these results are doubtful; see the notes after them."], "at_300_k_w_per_m_k": 0.609, "along_x_y_and_z_at_300_k_w_per_m_k": [0.688, 0.561, 0.578], "by_temperature_w_per_m_k": {"100 K": 0.353, "150 K": 0.456, "200 K": 0.523, "250 K": 0.572, "300 K": 0.609, "400 K": 0.66, "500 K": 0.693, "600 K": 0.714}, "notes_on_the_results": {"cautions": ["In this cell, some interpolated modes away from Γ are imaginary, and are left out."]}}, "dielectric_response": {"method": "Perturbation theory in r²SCAN+rVV10 by our DFT code, on a shifted 2×2×2 mesh, with the ions' part from the harmonic modes at Γ. One soft mode can dominate that part in a cell.", "known_error": "These weren't themselves checked against measurements. In 356 oxide cells both constants were a median 2% above those of a method in VASP, whose static constant erred by about 25% against measured oxides. That one was 1.6 to 1.8 times too high for five of nine films with much La or Zr, and only 0.4 to 0.6 of the four highest measured constants, those of Nb₂O₅, SrTa₂O₆, LaLuO₃ and a bismuth borate.", "electronic_dielectric_constant": 2.86, "static_dielectric_constant": 7.75, "mean_born_charges_e": {"Ge": 3.56, "Nb": 5.29, "O": -1.95, "Si": 3.65}}, "run_times": ["r²SCAN+rVV10 relaxation, perturbation theory with a field and Allen–Feldman sums in our DFT code (96 atoms): 550 s on 16 vCPUs (AMD EPYC)."]}